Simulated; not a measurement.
{"material": "amorphous Si₅₄Al₄₆ oxynitride with 41% N", "family": "silicate glasses and oxynitrides", "design": {"base": "Si", "second": "Al", "second_percent": 46, "third": null, "third_percent": 0, "fourth": null, "fourth_percent": 0, "nitrogen": 41}, "nominal_atomic_percent": {"Al": 18.63, "N": 24.39, "O": 35.1, "Si": 21.87}, "method": "One cell of this glass, which learned potentials quenched from the melt and DFT then relaxed. One cell's values scatter about the glass's. Springs kept the hot anions from pairing. So fast a quench leaves more disorder than a real glass has, and the composition may really crystallise or unmix. VASP then calculated the cells in r²SCAN+rVV10 at one k-point, without spin. A cell counts as relaxed if no force is over 0.15 eV/Å. A learned potential proposes how the ions follow a strain or a field, and directions in which it slides are pinned. That can leave one cell's modulus a fifth too high. The moduli are Voigt's averages, an upper bound. Neighbours are counted within 1.32 times the cation's usual distance to its three nearest anions, and their means are over the cations. The mean bond length averages each kind of bond's median. The formation energy is from the elements' crystals and molecules, whose runs had their own cutoff and k-meshes, with no correction. The electrons' responses are plain r²SCAN's. The spectrum is of independent electrons on a finer mesh, with the empty bands raised by HSE06's shift. Tauc's line is fitted where α is 30,000 to 200,000 per cm, and no gap is given where it ends well below the cells' lowest transitions. The index is at 633 nm, from ε∞ in a finite field, with that spectrum's dispersion.", "check_against_measurements": {"summary": "Against measurements on dense films and bulk glasses of oxides and oxynitrides, this method's mean error, and its root-mean-square error in a change, were: density 1% low and 5% (45 cases); Young's modulus 18% low and 21% (29 cases); index 1% high and 3% (34 cases); dielectric constant κ 3% low and 37% (76 cases); Tauc gap 13% low and 23% (31 cases, and 1 with no value). Over amorphous materials of all sorts, they were 1% high and 2% for 50 bond lengths, and 1% high and 13% for 53 coordination numbers. No formation energy or thermal conductivity was compared.", "properties": {"density": {"bar": "met", "least_change_taken_as_resolved": "12%"}, "Young's modulus": {"bar": "missed, with an error in a change of 21% (23% among films), against a bar of 11% and 64% for predicting no change", "least_change_taken_as_resolved": "26%"}, "refractive index": {"bar": "missed, with an error in a change of 4.1% among films, against a bar of 3.5% and 19% for predicting no change", "least_change_taken_as_resolved": "7%"}, "dielectric constant κ": {"bar": "missed, with an error in a change of 37% (45% among films), against a bar of 15% and 90% for predicting no change", "least_change_taken_as_resolved": "45%"}, "Tauc gap": {"bar": "missed, with an error in a change of 23%, against a bar of 9% and 39% for predicting no change", "least_change_taken_as_resolved": "26%"}, "mean bond length": {"bar": "missed, with an error in a change of 2.7% among films, against a bar of 2% and 22% for predicting no change", "least_change_taken_as_resolved": "4%"}, "mean coordination number": {"bar": "missed, with an error in a change of 13% (15% among films), against a bar of 10% and 69% for predicting no change", "least_change_taken_as_resolved": "17%"}}}, "atoms_in_the_cell": {"Al": 19, "N": 25, "O": 35, "Si": 22}, "density_g_per_cm3": 2.912, "youngs_modulus_gpa": 180.809, "mean_coordination": 4.098, "mean_bond_length_angstrom": 1.762, "formation_energy_ev_per_atom": -2.19, "static_dielectric_constant": 7.318, "refractive_index": 1.79, "tauc_gap_ev": 5.194, "bulk_modulus_gpa": 123.462, "shear_modulus_gpa": 71.983, "electronic_dielectric_constant": 3.14, "hse06_gap_between_levels_at_gamma_ev": 4.771, "failures": [], "structure_from_the_learned_potential": {"cubic_cell_side_angstrom": 10.532, "positions_angstrom": {"Al": [[8.241, 4.037, 3.812], [1.563, 1.084, 2.803], [7.194, 1.693, 1.213], [9.907, 4.754, 8.484], [0.065, 8.007, 10.052], [4.707, 4.861, 3.968], [7.038, 4.005, 9.619], [0.018, 7.476, 7.199], [1.121, 9.862, 5.793], [5.013, 1.998, 5.36], [7.371, 0.562, 6.453], [3.375, 7.49, 5.558], [2.419, 1.96, 10.107], [7.872, 6.312, 6.257], [6.53, 9.366, 4.647], [2.299, 9.669, 0.786], [0.434, 1.794, 7.702], [0.299, 2.863, 1.885], [2.713, 2.632, 6.993]], "N": [[3.015, 9.321, 5.37], [10.091, 1.175, 2.365], [3.107, 5.883, 4.328], [0.361, 9.405, 0.892], [8.033, 0.001, 1.377], [10.29, 8.619, 5.819], [1.015, 0.086, 7.449], [3.742, 6.357, 8.952], [5.885, 10.122, 3.121], [1.388, 8.145, 8.724], [1.908, 6.721, 6.594], [7.633, 2.384, 10.168], [5.805, 10.098, 6.11], [10.215, 6.928, 0.991], [1.622, 7.982, 2.95], [9.436, 2.742, 4.451], [3.066, 10.473, 2.307], [8.313, 5.509, 2.607], [7.61, 4.743, 5.393], [9.671, 2.938, 8.278], [8.529, 5.375, 9.88], [7.71, 7.725, 4.808], [8.33, 10.504, 4.726], [3.892, 1.394, 6.608], [6.917, 6.596, 7.867]], "O": [[9.581, 8.683, 3.144], [2.867, 4.254, 6.489], [1.296, 10.438, 4.093], [1.887, 2.485, 8.542], [8.213, 0.711, 7.934], [2.389, 0.13, 9.846], [1.097, 2.339, 6.081], [4.779, 7.094, 6.451], [5.851, 6.097, 3.608], [0.662, 4.729, 5.039], [5.165, 3.813, 5.371], [9.424, 7.779, 8.725], [7.545, 7.957, 10.211], [4.265, 1.587, 3.884], [5.334, 6.952, 0.41], [3.695, 2.999, 0.007], [6.509, 3.88, 7.897], [5.403, 8.454, 8.783], [5.713, 9.569, 0.615], [0.964, 5.544, 8.829], [1.554, 1.932, 1.095], [5.357, 1.693, 1.486], [5.93, 4.207, 0.433], [9.492, 5.969, 7.078], [4.412, 3.887, 2.569], [3.136, 6.041, 1.478], [3.515, 9.524, 7.808], [7.17, 7.983, 2.232], [3.937, 8.087, 3.387], [7.63, 2.348, 2.89], [6.755, 2.138, 5.897], [1.359, 2.782, 3.443], [9.832, 0.849, 10.03], [3.047, 8.234, 0.301], [10.099, 4.18, 1.201]], "Si": [[2.047, 9.754, 8.439], [3.753, 6.805, 0.133], [8.733, 1.747, 9.099], [9.682, 0.172, 0.987], [2.146, 6.569, 8.322], [6.625, 3.77, 6.304], [2.924, 6.856, 2.884], [9.107, 8.86, 4.689], [4.774, 3.352, 1.116], [0.466, 3.133, 4.809], [7.275, 6.739, 3.275], [5.225, 7.042, 7.979], [2.066, 5.312, 5.612], [0.138, 8.115, 2.115], [4.139, 10.261, 6.492], [9.22, 5.535, 1.092], [8.837, 1.354, 3.626], [5.972, 8.277, 10.254], [8.06, 6.888, 9.1], [2.66, 9.292, 3.63], [6.805, 9.503, 1.852], [4.673, 0.659, 2.666]]}}, "structure_relaxed_by_dft": {"cubic_cell_side_angstrom": 10.518, "positions_angstrom": {"Al": [[8.211, 4.013, 3.799], [1.581, 1.095, 2.813], [7.179, 1.687, 1.211], [9.894, 4.745, 8.469], [0.07, 7.996, 10.031], [4.701, 4.842, 3.961], [7.019, 4.002, 9.606], [0.024, 7.457, 7.192], [1.114, 9.856, 5.797], [5.003, 2.003, 5.363], [7.356, 0.554, 6.442], [3.415, 7.491, 5.475], [2.414, 1.961, 10.096], [7.869, 6.302, 6.238], [6.516, 9.338, 4.64], [2.295, 9.658, 0.782], [0.432, 1.799, 7.693], [0.303, 2.857, 1.883], [2.717, 2.641, 7.001]], "N": [[2.998, 9.337, 5.383], [10.092, 1.175, 2.372], [3.087, 5.828, 4.305], [0.365, 9.393, 0.89], [8.031, 0.006, 1.386], [10.282, 8.599, 5.809], [1.003, 0.092, 7.448], [3.742, 6.354, 8.934], [5.871, 10.089, 3.113], [1.387, 8.132, 8.708], [1.915, 6.737, 6.564], [7.6, 2.374, 10.148], [5.797, 10.073, 6.107], [10.195, 6.921, 0.981], [1.621, 7.964, 2.941], [9.423, 2.734, 4.451], [3.062, 10.443, 2.316], [8.309, 5.492, 2.603], [7.596, 4.739, 5.373], [9.647, 2.936, 8.261], [8.512, 5.362, 9.865], [7.698, 7.706, 4.795], [8.31, 10.484, 4.717], [3.913, 1.407, 6.64], [6.914, 6.593, 7.843]], "O": [[9.572, 8.674, 3.143], [2.856, 4.264, 6.504], [1.274, 10.426, 4.087], [1.875, 2.487, 8.54], [8.207, 0.696, 7.922], [2.381, 0.14, 9.84], [1.107, 2.343, 6.075], [4.776, 7.074, 6.42], [5.824, 6.091, 3.582], [0.647, 4.739, 5.045], [5.151, 3.816, 5.373], [9.419, 7.77, 8.707], [7.543, 7.965, 10.175], [4.249, 1.565, 3.898], [5.339, 6.957, 0.404], [3.7, 2.991, 10.513], [6.492, 3.881, 7.89], [5.399, 8.441, 8.752], [5.718, 9.574, 0.599], [0.96, 5.541, 8.792], [1.575, 1.925, 1.112], [5.345, 1.688, 1.49], [5.919, 4.226, 0.438], [9.477, 5.957, 7.075], [4.399, 3.863, 2.571], [3.143, 6.032, 1.471], [3.508, 9.521, 7.818], [7.171, 7.965, 2.22], [3.906, 8.041, 3.497], [7.621, 2.343, 2.879], [6.748, 2.136, 5.888], [1.361, 2.796, 3.446], [9.824, 0.867, 10.024], [3.053, 8.228, 0.31], [10.106, 4.174, 1.175]], "Si": [[2.035, 9.747, 8.434], [3.759, 6.8, 0.124], [8.71, 1.748, 9.083], [9.677, 0.18, 0.99], [2.153, 6.563, 8.289], [6.617, 3.771, 6.295], [2.907, 6.821, 2.888], [9.096, 8.844, 4.688], [4.771, 3.348, 1.113], [0.463, 3.142, 4.811], [7.261, 6.718, 3.263], [5.223, 7.024, 7.952], [2.062, 5.316, 5.612], [0.132, 8.103, 2.107], [4.135, 10.259, 6.504], [9.207, 5.522, 1.084], [8.831, 1.344, 3.622], [5.969, 8.283, 10.223], [8.054, 6.877, 9.079], [2.634, 9.289, 3.649], [6.804, 9.489, 1.845], [4.665, 0.648, 2.671]]}}, "run_times": ["melt and quench on the learned potential PET-MAD-S 1.6 (with VASP's single points, to correct its pressure), 6 runs (99 to 101 atoms): 5,293 to 6,398 s each on 4 vCPUs (AMD EPYC).", "r²SCAN+rVV10 relaxation in VASP, 6 runs (99 to 101 atoms): 168 to 325 s each on 16 vCPUs (AMD EPYC, Intel Xeon).", "r²SCAN response to a field in VASP, 4 runs (99 to 101 atoms): 525 to 1,270 s each on 16 vCPUs (AMD EPYC, Intel Xeon).", "r²SCAN+rVV10 force constants in VASP, 4 runs (99 to 101 atoms): 338 to 796 s each on 16 vCPUs (AMD EPYC).", "r²SCAN+rVV10 elastic constants in VASP, 6 runs (99 to 101 atoms): 579 to 731 s each on 16 vCPUs (AMD EPYC, Intel Xeon).", "HSE06 levels in VASP, 4 runs (99 to 101 atoms): 78 to 301 s each on 16 vCPUs (AMD EPYC, Intel Xeon).", "r²SCAN optical spectrum in VASP, 4 runs (99 to 101 atoms): 279 to 508 s each on 16 vCPUs (AMD EPYC, Intel Xeon)."]}